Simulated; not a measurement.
{"formula": "Fe5Co3", "space_group": "P2/m", "property": "electric field gradients and quadrupole couplings", "method": {"name": "r²SCAN", "program": "dft", "known_error": "In our tests on 74 crystals, none a known magnet or with a U, 83 quadrupole couplings lay typically 10% from the measured ones, but small ones can be far off, and in four salts with nearly degenerate d orbitals Fe's Mössbauer splittings were mostly 1.6 to 3 times too large."}, "notes": ["The gradients are for atoms at rest. Vzz is the tensor's principal value of largest size. A coupling is the size of eQVzz/h, for the isotope's tabulated quadrupole moment Q (Stone, IAEA, INDC(NDS)-0833, 2021). A site's number counts its element's sites in the structure's order.", "The gradients are those of the magnetic state, whose order, uneven filling of the orbitals or slight distortion can give a site a gradient or an asymmetry that the structure's symmetry forbids. Where it makes a site's atoms differ, the largest is given. An NQR line leaves out the hyperfine field of that order, which would split it.", "The remaining notes are on the crystal's structure and ground state.", "r²SCAN puts the magnetic metals Cr, Fe and Co too low in energy beside many of their compounds, so one that has been made can seem unstable, most of all where that element is among its competing phases.", "r²SCAN can give a metal moments that are too large, or that the real one lacks, and can choose the wrong order."], "caution": "Some of these results are doubtful; see the notes after them.", "values": {"sites": {"Fe1": {"Vzz_1e21_V_per_m2": -1.66, "asymmetry": 0.02}, "Fe2": {"Vzz_1e21_V_per_m2": -1.26, "asymmetry": 0.16}, "Fe3": {"Vzz_1e21_V_per_m2": 1.01, "asymmetry": 0.05}, "Co1": {"Vzz_1e21_V_per_m2": -0.64, "asymmetry": 0.54, "Vzz_axis": "at 75° to its shortest bond (to Fe)", "isotope": "59Co", "quadrupole_coupling_size_MHz": 6.45, "highest_NQR_line_MHz": 1.34}, "Co2": {"Vzz_1e21_V_per_m2": 1.0, "asymmetry": 0.08, "Vzz_axis": "along its bonds to Co and Fe", "isotope": "59Co", "quadrupole_coupling_size_MHz": 10.1, "highest_NQR_line_MHz": 2.17}}}, "structure": {"cell": {"a": 4.728, "b": 4.014, "c": 4.91, "beta": 100.33}, "sites": [["Fe", "1a", 0, 0, 0], ["Fe", "2m", 0.4924, 0, 0.7486], ["Fe", "2n", 0.245, 0.5, 0.3751], ["Co", "1c", 0, 0, 0.5], ["Co", "2n", 0.2502, 0.5, 0.8759]], "relaxed_in": "r²SCAN", "starting_structure": "a calculated one from the Alexandria database"}, "ground_state": {"method": "r²SCAN", "program": "dft", "energy_above_hull_meV_per_atom": 19, "magnetic_order": "ferromagnetic"}, "notes_on_the_results": {"notes": ["By Löwdin's projections, Co1's d orbitals hold 7.77 electrons, and dxy + dx²−y² − (dxz + dyz)/2 − dz² is −0.01, with z along the axis of Vzz; Co2's d orbitals hold 7.76 electrons, and dxy + dx²−y² − (dxz + dyz)/2 − dz² is +0.03, with z along the axis of Vzz. These counts move charge from anions to cations, so they compare only between sites with like neighbours, and to about 0.03 electron. A positive imbalance makes Vzz more positive, but uneven p orbitals, which aren't counted, often outweigh it.", "At Fe1, Fe2 and Fe3, a coarser mesh of k-points may change the gradient by up to a quarter, or by 0.04 × 10²¹ V/m² where it is small.", "The remaining notes are on the crystal's structure and ground state.", "The crystal lies 19 meV per atom above another structure of this formula, one from the Materials Project in space group Im-3m."]}, "run_times": {"this_property": ["r²SCAN single point with electric field gradients, 2 runs (8 atoms, spin-polarised): 2.0 min (2,016 k-points) and 4.7 min (4,290 k-points) on 16 vCPUs (Intel Xeon).", "r²SCAN single point (8 atoms, 924 k-points, spin-polarised): 86 s on 16 vCPUs (Intel Xeon).", "Together these used 2.2 vCPU-hours."]}}